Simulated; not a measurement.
{"material": "amorphous C₆₅B₂₆N₉ at 2.812 g/cm³", "nominal_atomic_percent": {"B": 26.0, "C": 65.0, "N": 9.0}, "how_its_cells_were_made": "Learned potentials (NEPs) cooled 6 melts of about 101 atoms (starting temperature 4500 to 4600 K) at 9.9 to 10 K/ps, at the stated density. Of several coolings of each, the amorphous one of lowest energy was annealed by the learned potential PET-MAD. The amorphous ones were 3 from NEP89. VASP, in r²SCAN+rVV10 without spin, then relaxed each glass's atoms at 0 K. Springs hindered gas molecules from forming while it was hot. The density is an input. So fast a quench leaves far more dangling bonds than a real film has, and the composition may really crystallise or unmix.", "cells": 3, "density": {"method": "It's an input.", "g_per_cm3": 2.81}, "pressure": {"method": "The static pressure at that density, in r²SCAN+rVV10 by our DFT code.", "known_error": "It was within 1.5 GPa of VASP's in 19 films. It depends on the quench, and isn't a prediction of a deposited film's stress.", "gpa": 7.6}, "thermal_conductivity": {"method": "Calculated by the harmonic theory of Allen and Feldman, in r²SCAN+rVV10 without spin, by our plane-wave PAW DFT code. That relaxed each cell's atoms again at its volume, to 0.003 eV/Å, and found its force constants by perturbation theory, at 500 eV and the k-point (¼, ¼, ¼). They were interpolated to 4×4×4 wavevectors, with the long-ranged forces of the Born charges. Those forces are left out in cell 3, where the filled and empty levels at that k-point, which may be a defect's, lie within 0.5 eV, and the levels there are smeared by 0.05 eV. A mode's diffusivity sums its couplings to the others by the heat flux, and we gave that sum's delta function a Gaussian's standard deviation of 2.5 to 2.8 meV, which is four spacings of the lower half of the modes. The modes have Bose–Einstein statistics, and the structure is frozen at every temperature. Anharmonicity, the long free paths of sound waves, any electrons' heat and a film's interfaces are left out.", "known_error": "It failed its check, and can read far too low. For 17 films of silicon nitride, silicon and carbon at room temperature, it gave a median 0.7 of the measured value, and 0.4 to 1.0 for eight in ten. It told them apart no better than one constant does. Hydrogenated silicon came out at a third of the measured value, and a bulk diamond-like carbon at under a tenth. Three carbon films read 0.8 to 1.5 at room temperature, and 0.4 to 0.9 at 100 K.", "numerical_tests": "In tests on ten networks' cells, more k-points moved the value at 300 K by 1% or less, and the Born charges' forces by up to 3%. Twice the atoms raised silicon's by 11%. VASP's force constants, with our own sum, agreed within about 1% in one cell.", "cautions": ["Some of these results are doubtful; see the notes after them."], "at_300_k_w_per_m_k": 2.05, "its_standard_error_over_the_cells": 0.1, "by_cell_at_300_k_w_per_m_k": {"1": 2.25, "2": 1.9, "3": 2.0}, "thermal_diffusivity_at_300_k_mm2_per_s": 0.921, "by_temperature_w_per_m_k": {"100 K": 0.459, "150 K": 0.884, "200 K": 1.32, "250 K": 1.72, "300 K": 2.05, "400 K": 2.55, "500 K": 2.87, "600 K": 3.09}, "notes_on_the_results": {"cautions": ["In cell 1, halving or doubling the Gaussian changes the value at 300 K by 10%.", "In every cell, halving or doubling the Gaussian changes the value at 100 K by 32 to 33%."]}}, "minimum_thermal_conductivity": {"method": "Cahill and Pohl's formula, for comparison, with the speeds of sound from Voigt's averages of VASP's r²SCAN+rVV10 elastic constants. For those a learned potential proposed how the ions follow a strain.", "known_error": "For 17 films, the value at 300 K was a median 0.75 of the measured one, and 0.55 to 1.5 for eight in ten. It told them apart no better than one constant does.", "longitudinal_and_transverse_speeds_km_per_s": [13.8, 8.16], "at_300_k_w_per_m_k": 1.9, "at_high_temperature_w_per_m_k": 4.6}, "thermodynamics": {"method": "Our harmonic sums over the same r²SCAN+rVV10 modes of our DFT code, at constant volume.", "known_error": "They weren't checked against measurements. They leave out anharmonicity, expansion, the glass transition and the configurational entropy.", "heat_capacity_j_per_g_k": {"100 K": 0.102, "150 K": 0.25, "200 K": 0.429, "250 K": 0.615, "300 K": 0.793, "400 K": 1.1, "500 K": 1.33, "600 K": 1.5}, "vibrational_entropy_at_300_k_j_per_k_and_mole_of_atoms": 5.28, "zero_point_energy_mev_per_atom": 154.0}, "vibrations": {"method": "Our sums over the same harmonic r²SCAN+rVV10 modes and Allen–Feldman diffusivities of our DFT code, with the cells pooled. A participation ratio is 1 where all atoms share a mode's energy equally.", "known_error": "They weren't checked against measurements. In four cells of various glasses, VASP's wavenumbers agreed within about 5 cm⁻¹ (root mean square). So small a cell describes the lowest band poorly, and overstates a localised mode's participation ratio.", "columns": ["per cent of the modes", "their mean diffusivity in mm²/s", "per cent of the conductivity at 300 K", "their mean participation ratio at Γ", "per cent of the infrared intensity at Γ, by the Born charges of cells 1 and 2"], "by_wavenumber_per_cm": {"0 to 100": [0.1, 7.072, 2.6, null, 0.0], "100 to 200": [1.7, 2.467, 11.8, 0.33, 0.8], "200 to 300": [4.4, 1.238, 14.1, 0.39, 2.4], "300 to 400": [6.5, 1.015, 15.0, 0.45, 3.1], "400 to 500": [8.2, 0.928, 15.1, 0.46, 5.5], "500 to 600": [9.3, 0.88, 13.7, 0.51, 5.0], "600 to 700": [10.0, 0.804, 10.9, 0.51, 5.8], "700 to 800": [9.4, 0.745, 7.6, 0.51, 5.9], "800 to 900": [8.1, 0.646, 4.4, 0.44, 6.5], "900 to 1000": [8.0, 0.466, 2.4, 0.37, 7.7], "1000 to 1100": [7.8, 0.335, 1.3, 0.35, 10.2], "1100 to 1200": [8.3, 0.223, 0.7, 0.32, 12.6], "1200 to 1300": [6.8, 0.132, 0.2, 0.23, 9.1], "1300 to 1400": [5.7, 0.064, 0.1, 0.15, 11.6], "1400 to 1500": [2.9, 0.027, 0.0, 0.07, 8.5], "1500 to 1600": [2.0, 0.021, 0.0, 0.06, 3.5], "1600 to 1700": [0.8, 0.002, 0.0, 0.03, 1.8]}}, "notes_on_the_results": {"remarks": ["3 of the 6 melts ended with crystallites or stacked layers, and are left out."]}, "run_times": ["r²SCAN+rVV10 relaxation, perturbation theory with a field and Allen–Feldman sums in our DFT code, 2 runs (97 to 103 atoms): 339 to 359 s each on 16 vCPUs (AMD EPYC).", "r²SCAN+rVV10 relaxation, perturbation theory and Allen–Feldman sums in our DFT code (103 atoms): 366 s on 16 vCPUs (AMD EPYC)."]}